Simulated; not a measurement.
{"formula": "Nb5Cu4Si4", "space_group": "I4/m", "property": "surface energy and work function", "of": {"face": "(1 1 0)", "termination": "Cu, with NbCuSi at 1.15 Å beneath it as cut"}, "method": {"name": "r²SCAN on a slab", "program": "dft", "known_error": "In our r²SCAN tests, work functions were 0.2 eV too low on average and up to 0.7 (37 faces of 16 crystals), and five elements' mean surface energies within 21% of measurement; compounds' are untested."}, "notes": ["The surface stress is rough: in our test on one face of a metal, it went from 0.8 to 1.9 N/m with the mesh and the thickness.", "The slab is bare and stoichiometric. A learned potential (PET-OMat) chose its cut and starting positions, from which r²SCAN relaxed it. A reconstruction may have been missed, and no other thickness was tried."], "structure": {"cell": {"a": 10.178, "c": 3.592}, "sites": [["Nb", "2a", 0, 0, 0], ["Nb", "8h", 0.3042, 0.3703, 0], ["Cu", "8h", 0.1035, 0.581, 0], ["Si", "8h", 0.0586, 0.2536, 0]], "relaxed_in": "r²SCAN", "starting_structure": "a measured one from the Crystallography Open Database", "slab": {"atoms": 26, "thickness_A": 14.4, "surface_cell": {"a": 3.59, "b": 7.42, "gamma": 76.0}}}, "values": {"surface_energy_J_per_m2": 2.09, "work_function_eV": 4.22, "tensile_surface_stress_averaged_over_directions_N_per_m": -0.2, "outer_atoms_move_out_from_slab_middle_A": {"Cu": -0.24}}, "ground_state": {"method": "r²SCAN", "program": "dft", "energy_above_hull_meV_per_atom": 0, "magnetic_order": "none"}, "notes_on_the_results": {"notes": ["The cut breaks 23.2 Cu–Cu (2.61 to 2.67 Å), 15.5 Nb–Cu (2.91 Å), 7.7 Cu–Si (2.36 Å), 7.7 Nb–Nb (3.23 Å) and 7.7 Nb–Si (2.77 Å) bonds per nm², for the two new faces together."]}, "run_times": {"this_property": ["The learned potential PET-OMat, first guess at the structure, which DFT may not use (13 atoms): 9 s on 4 vCPUs (Intel Xeon).", "The learned potential PET-OMat, screening and relaxations of candidate slabs, 3 runs (at most 112 atoms): from 46 s (1 face) to 4.0 min (14 faces) on 16 vCPUs (AMD EPYC), summing to 6.1 min.", "r²SCAN relaxation in a fixed cell, 4 runs (cell with vacuum): from 43 s (39 atoms, 44 k-points, 5 steps) to 91 s (78 atoms, 16 k-points, 6 steps) on 16 vCPUs (AMD EPYC), summing to 4.3 min.", "r²SCAN single point, 7 runs: from 43 s (13 atoms, 1,248 k-points) to 94 s (78 atoms, 36 k-points, cell with vacuum) on 16 vCPUs (AMD EPYC), summing to 7.9 min.", "Together these used 4.9 vCPU-hours.", "These runs were for 4 cuts of its faces together."]}}